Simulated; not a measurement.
{"formula": "BaNdAgS3", "space_group": "Cmcm", "property": "Bader charges", "method": {"name": "r²SCAN+rVV10, with Bader's analysis of the density", "program": "our DFT code", "known_error": "In our tests on ten compounds of lanthanides with 4f in the core, our DFT code's charge on the lanthanide was 0.03 to 0.08 e higher than VASP's, and no other element's differed by more."}, "notes": ["Sites are numbered by element in the order of the structure's list, and are given only where an element's atoms differ by 0.05 e or more.", "A Bader charge is not an oxidation state: in a salt it's usually smaller, and in an alloy it also counts how the atoms share the space.", "Our own script averages the atoms' charges, and gives any maximum of the density on a bond between two like atoms of a non-metal or metalloid to those atoms.", "The remaining notes are on the crystal's structure and ground state.", "Nd is calculated as trivalent, with its 4f electrons held in the core, so their moment and levels are left out. Its PAW file is pslibrary's, regenerated with an added f projector that was set by agreement with VASP.", "r²SCAN+rVV10 puts Cu's and Ag's filled d levels too high, so such a compound's gap is typically 0.6 to 1.1 eV too narrow, and can close."], "caution": "The crystal's structure or ground state is in some doubt; see the notes after the results.", "structure": {"cell": {"a": 4.183, "b": 13.701, "c": 10.534}, "sites": [["Ag", "4c", 0, 0.4708, 0.25], ["Ba", "4c", 0, 0.747, 0.25], ["Nd", "4a", 0, 0, 0], ["S", "4c", 0, 0.0792, 0.25], ["S", "8f", 0, 0.3623, 0.0572]], "relaxed_in": "r²SCAN+rVV10", "starting_structure": "a calculated one from the Open Quantum Materials Database"}, "values": {"mean_charges_e": {"Ag": 0.21, "Ba": 1.5, "Nd": 1.93, "S": -1.22}, "charges_of_unlike_sites_e": {"S1": -1.18, "S2": -1.23}, "mean_basin_volumes_Å3": {"Ag": 19.3, "Ba": 26.4, "Nd": 18.6, "S": 28.9}}, "ground_state": {"method": "r²SCAN+rVV10", "program": "our DFT code", "energy_above_hull_meV_per_atom": 0, "magnetic_order_without_4f_moments": "none"}, "notes_on_the_results": {"notes": ["The remaining notes are on the crystal's structure and ground state.", "Learned potentials relaxed some other structures of this formula and put them higher, and DFT didn't calculate them, so one may still be lower."]}, "run_times": {"this_property": ["Our DFT code, r²SCAN+rVV10 single point with Bader charges (12 atoms, 144 k-points): 53 s on 4 vCPUs (Intel Xeon)."]}}